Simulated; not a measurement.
{"material": "amorphous SiO₂/largely crystalline HfO₂ with an oxide layer of 75% Ba and 25% Sr", "family": "dipole layers between amorphous silica and largely crystalline hafnia", "design": {"dopant": "Sr", "codopant": "Ba", "share": 75}, "added_cations_1e14_per_cm2": {"Ba": 5.44, "Sr": 1.81}, "method": "Learned potentials made this structure. NEP89 quenched the two films, and PET-MAD relaxed them, and then, with every mass set to 25 u, melted the middle of the stack at 5000 K, held it at 3200 K for 4.5 ps, cooled it to 1400 K in 9 ps and then to 100 K, and relaxed it. r²SCAN at 500 eV (PAW, Γ point, dipole correction) then relaxed it for up to 12 steps, towards 0.12 eV/Å. Atoms tagged 0 stayed where the potentials put them, and those tagged 2 moved as one body. The undoped stacks' and crystalline oxides' values were calculated beforehand in the DFT code, with the same PAW files. A threshold shift is the vacuum step of a blank, which is the same stack with a layer of HfO₂, less this stack's.", "check_against_measurements": "This method missed its check: for six elements, differences between mean shifts were 0.32 V off, where 0.25 was allowed and predicting no change gives 0.44. That supports a large change's direction, and not its size. The other quantities are unchecked. No measured shift was compared for Ba. Measured with Sr alone, in other stacks: the most negative of five caps of unknown dose (Kirsch et al., Applied Physics Letters, 2008), whose shifts were 0.25 to 0.6 V in size (Sivasubramani et al., VLSI Symposium 2007).", "limits": "There is no silicon channel, gate metal or fixed charge, and the layer was put at the interface by hand. The potentials have no explicit long-range electrostatics. PET-MAD's energies favour large dipoles more than r²SCAN's do, so it probably exaggerates differences between layers. The slab's free faces can set its gap. The melt's height is fixed by an assumed volume for each oxide, which the added thickness mostly repeats.", "note": "This is one small glass. Its step scatters from glass to glass by 0.6 to 1.2 V, depending on the layer, so only the mean of many is a prediction. A state's shares are as the DFT code divides it among the atoms, and another division would give other shares.", "zero_of_the_shifts": "The blank only adds HfO₂ to HfO₂, which should shift nothing, yet its vacuum step lies 0.26 ± 0.05 V from that of the stack with no layer, for an unknown cause. So the zero of these shifts is unsure by about that much, and those from the blank were mostly more negative than the measured ones.", "threshold_shift_of_all_cells_V": {"mean": -1.369, "standard_error": 0.078, "cells": 128, "mean_from_the_stack_with_no_layer": -1.104}, "r2SCAN": {"vacuum_step_hafnia_less_silica_eV": 0.303, "slab_gap_eV": 3.646, "highest_filled_state_shares": {"O": 0.95, "Si": 0.0, "Hf": 0.05, "Ba": 0.0, "Sr": 0.0}, "lowest_empty_state_shares": {"O": 0.64, "Si": 0.2, "Hf": 0.01, "Ba": 0.13, "Sr": 0.01}, "threshold_shift_V": -1.828, "largest_force_left_eV_per_angstrom": 0.076, "dopants": {"Ba": {"effective_coordination_number": 5.63, "oxygen_bond_angstrom": 2.729, "share_of_its_oxygens_on_Si": 0.5, "share_of_its_oxygens_on_Hf": 0.58}, "Sr": {"effective_coordination_number": 6.17, "oxygen_bond_angstrom": 2.573, "share_of_its_oxygens_on_Si": 0.31, "share_of_its_oxygens_on_Hf": 0.69}}, "Si_O_Si_bridges": 45, "oxygens_on_one_Si": 7, "O_O_bonds": 0}, "structure_from_the_learned_potentials": {"cell_angstrom": [10.5, 10.5, 29.0], "elements": "O Si Si O O O Si O O O O Si O Si Si O Si Si O O O Si Si O O O O O O O O O Si O O O Si Si O O O Si O O O O Si O Si O Si O O O O Si O O Si Si O O Si Si O O Si O Si O O O Hf O O Hf O O Hf O O O Hf Hf Hf O O Hf O O Hf O O Hf O O O Hf O O O O O O Hf Hf O O O O O O O O O O O Hf Hf O O O O O O Hf Hf O O Hf O O Hf Hf Hf O O O O Hf O Hf Hf Hf Ba Ba O Ba Ba O O O O O Ba Sr Sr Ba O O", "tags": "1101111001111010111110111011011110010100000000110000011001111100100100001221221122211221221112221111111221112112122212211121221222112222211112211111111111111111", "positions_angstrom": [[1.637, 2.44, 9.125], [1.53, 7.992, 9.308], [0.545, 3.571, 8.707], [2.618, 1.43, 11.26], [10.329, 4.349, 9.932], [9.252, 5.88, 11.752], [4.076, 0.962, 11.81], [4.433, 6.752, 5.12], [5.133, 9.379, 5.616], [6.809, 9.801, 12.501], [4.832, 5.458, 9.372], [9.252, 7.397, 11.008], [0.562, 2.942, 12.401], [8.955, 9.348, 6.757], [7.153, 9.403, 11.002], [5.259, 4.156, 5.176], [10.22, 9.811, 13.048], [4.704, 1.174, 14.799], [2.386, 8.658, 10.52], [5.121, 1.25, 10.564], [9.75, 8.437, 12.276], [8.358, 6.497, 8.01], [2.526, 8.965, 12.106], [4.472, 1.733, 13.173], [3.902, 9.877, 12.142], [4.256, 7.725, 7.557], [8.792, 6.264, 9.545], [6.129, 1.832, 15.185], [6.817, 6.023, 7.934], [2.802, 7.672, 12.989], [9.593, 0.805, 12.556], [9.985, 9.754, 14.628], [4.955, 0.138, 9.31], [9.848, 2.943, 7.733], [9.446, 10.3, 7.971], [7.664, 7.851, 10.951], [4.066, 5.213, 5.554], [2.067, 1.021, 9.777], [5.896, 3.523, 7.586], [5.955, 1.586, 5.661], [10.474, 4.151, 5.443], [6.244, 3.152, 6.04], [1.408, 8.662, 7.794], [2.59, 8.597, 5.553], [10.284, 9.016, 5.831], [8.441, 7.936, 7.33], [8.776, 4.728, 10.537], [9.674, 1.811, 10.119], [6.064, 0.06, 6.274], [7.864, 3.404, 5.854], [1.165, 8.214, 6.26], [2.559, 4.74, 5.106], [1.379, 4.453, 7.61], [8.434, 10.139, 10.285], [3.32, 0.233, 9.079], [1.242, 4.994, 6.058], [0.971, 6.608, 6.089], [2.45, 6.612, 9.109], [9.798, 2.238, 11.716], [9.666, 0.303, 9.492], [5.846, 9.431, 9.958], [7.252, 4.319, 9.836], [9.262, 3.897, 6.518], [3.867, 6.323, 8.347], [0.774, 0.007, 9.765], [5.434, 0.229, 7.774], [4.122, 8.143, 5.959], [0.098, 7.7, 10.016], [6.134, 4.733, 8.648], [9.126, 5.378, 7.16], [7.634, 10.082, 6.117], [3.843, 5.244, 7.153], [0.712, 7.57, 18.579], [5.536, 7.584, 22.077], [5.535, 10.307, 21.883], [4.21, 7.429, 18.605], [9.036, 7.584, 22.075], [7.288, 5.098, 23.838], [2.11, 4.773, 19.851], [3.995, 4.376, 16.382], [9.038, 10.307, 21.884], [0.285, 2.657, 23.888], [9.036, 3.805, 23.465], [9.074, 5.339, 19.645], [7.664, 3.269, 17.498], [3.785, 5.098, 23.838], [9.034, 2.333, 22.075], [5.696, 4.725, 19.69], [3.785, 7.906, 23.89], [7.286, 2.656, 23.894], [0.195, 2.49, 18.471], [4.784, 0.89, 17.812], [3.388, 1.747, 15.594], [9.037, 9.054, 23.467], [0.286, 7.906, 23.89], [0.287, 10.348, 23.841], [1.278, 4.925, 14.842], [3.806, 2.642, 17.573], [1.734, 3.725, 17.576], [9.261, 7.022, 18.395], [6.75, 7.477, 15.554], [5.587, 8.806, 19.076], [7.327, 6.288, 20.29], [0.285, 5.098, 23.838], [2.037, 3.804, 23.465], [5.614, 5.866, 15.954], [3.952, 6.253, 20.26], [0.98, 7.255, 16.586], [7.286, 10.347, 23.841], [3.634, 0.865, 20.28], [7.159, 0.806, 20.138], [9.038, 5.058, 21.881], [7.591, 3.889, 19.492], [2.037, 10.307, 21.884], [5.537, 5.058, 21.882], [5.537, 2.333, 22.078], [0.361, 1.314, 20.159], [5.537, 3.804, 23.465], [7.286, 6.469, 22.365], [5.62, 5.99, 18.162], [2.303, 6.156, 18.435], [0.421, 6.384, 20.252], [2.037, 2.332, 22.076], [9.091, 1.816, 17.354], [3.786, 2.657, 23.891], [3.786, 1.218, 22.366], [2.31, 5.498, 16.434], [7.287, 7.906, 23.892], [2.035, 5.058, 21.882], [2.036, 9.054, 23.466], [2.641, 8.814, 18.651], [1.801, 1.205, 17.99], [0.285, 6.468, 22.364], [5.537, 9.054, 23.467], [0.285, 1.218, 22.365], [2.036, 7.584, 22.074], [3.786, 10.348, 23.842], [9.386, 4.358, 17.792], [7.227, 4.521, 15.972], [1.826, 0.009, 19.656], [5.712, 3.27, 18.11], [7.285, 1.218, 22.367], [3.786, 6.469, 22.364], [5.398, 0.219, 19.564], [9.187, 6.373, 15.789], [6.448, 3.626, 13.292], [0.293, 3.906, 19.897], [7.466, 10.074, 15.382], [0.948, 2.367, 14.847], [0.181, 9.311, 19.299], [8.622, 3.424, 11.709], [4.734, 10.065, 14.845], [3.735, 3.681, 19.513], [5.221, 5.632, 14.044], [2.422, 9.38, 15.888], [5.299, 8.033, 13.435], [8.312, 8.981, 19.907], [1.551, 5.389, 12.311], [3.848, 7.079, 16.508], [1.354, 9.901, 12.773]]}, "structure_after_r2SCAN": {"cell_angstrom": [10.5, 10.5, 29.0], "elements": "O Si Si O O O Si O O O O Si O Si Si O Si Si O O O Si Si O O O O O O O O O Si O O O Si Si O O O Si O O O O Si O Si O Si O O O O Si O O Si Si O O Si Si O O Si O Si O O O Hf O O Hf O O Hf O O O Hf Hf Hf O O Hf O O Hf O O Hf O O O Hf O O O O O O Hf Hf O O O O O O O O O O O Hf Hf O O O O O O Hf Hf O O Hf O O Hf Hf Hf O O O O Hf O Hf Hf Hf Ba Ba O Ba Ba O O O O O Ba Sr Sr Ba O O", "tags": "1101111001111010111110111011011110010100000000110000011001111100100100001221221122211221221112221111111221112112122212211121221222112222211112211111111111111111", "positions_angstrom": [[1.635, 2.459, 9.141], [1.501, 7.953, 9.28], [0.545, 3.571, 8.707], [2.693, 1.446, 11.24], [10.32, 4.357, 9.91], [9.226, 5.882, 11.742], [4.122, 0.877, 11.766], [4.433, 6.752, 5.12], [5.133, 9.379, 5.616], [6.756, 9.769, 12.415], [4.83, 5.461, 9.371], [9.22, 7.384, 10.984], [0.596, 2.828, 12.145], [8.955, 9.348, 6.757], [7.104, 9.348, 10.933], [5.259, 4.156, 5.176], [10.147, 9.834, 12.944], [4.676, 0.998, 14.745], [2.367, 8.68, 10.424], [5.154, 1.183, 10.514], [9.664, 8.455, 12.218], [8.358, 6.497, 8.01], [2.433, 8.95, 12.016], [4.617, 1.587, 13.108], [3.84, 9.81, 12.062], [4.256, 7.725, 7.557], [8.799, 6.249, 9.53], [6.078, 1.691, 15.241], [6.817, 6.023, 7.934], [2.633, 7.649, 12.891], [9.507, 0.81, 12.447], [9.968, 9.828, 14.523], [4.917, 0.085, 9.282], [9.848, 2.943, 7.733], [9.446, 10.3, 7.971], [7.617, 7.798, 10.894], [4.066, 5.213, 5.554], [2.059, 1.039, 9.794], [5.896, 3.523, 7.586], [5.955, 1.586, 5.661], [10.474, 4.151, 5.443], [6.244, 3.152, 6.04], [1.408, 8.662, 7.794], [2.59, 8.597, 5.553], [10.284, 9.016, 5.831], [8.441, 7.936, 7.33], [8.778, 4.738, 10.537], [9.501, 1.822, 10.015], [6.064, 0.06, 6.274], [7.864, 3.404, 5.854], [1.165, 8.214, 6.26], [2.559, 4.74, 5.106], [1.379, 4.453, 7.61], [8.388, 10.073, 10.216], [3.287, 0.246, 9.045], [1.242, 4.994, 6.058], [0.971, 6.608, 6.089], [2.435, 6.582, 9.088], [9.745, 2.223, 11.595], [9.619, 0.298, 9.484], [5.781, 9.341, 9.899], [7.24, 4.321, 9.839], [9.262, 3.897, 6.518], [3.867, 6.323, 8.347], [0.726, 0.079, 9.813], [5.434, 0.229, 7.774], [4.122, 8.143, 5.959], [0.068, 7.704, 9.985], [6.134, 4.733, 8.648], [9.126, 5.378, 7.16], [7.634, 10.082, 6.117], [3.843, 5.244, 7.153], [0.289, 7.343, 18.066], [5.109, 7.319, 21.558], [5.108, 10.042, 21.365], [3.827, 7.207, 18.154], [8.608, 7.318, 21.557], [6.86, 4.832, 23.319], [1.659, 4.525, 19.337], [3.627, 4.18, 15.935], [8.611, 10.042, 21.365], [-0.142, 2.392, 23.369], [8.609, 3.54, 22.946], [8.667, 5.034, 19.09], [7.182, 2.909, 16.928], [3.358, 4.833, 23.32], [8.607, 2.068, 21.557], [5.328, 4.5, 19.213], [3.358, 7.641, 23.372], [6.858, 2.391, 23.375], [-0.278, 2.21, 17.986], [4.378, 0.672, 17.372], [3.214, 1.555, 15.231], [8.61, 8.789, 22.948], [-0.141, 7.641, 23.371], [-0.14, 10.083, 23.322], [0.937, 4.73, 14.456], [3.411, 2.46, 17.203], [1.366, 3.513, 17.16], [8.874, 6.707, 17.83], [6.506, 7.219, 15.157], [5.231, 8.565, 18.573], [6.92, 6.007, 19.764], [-0.142, 4.833, 23.32], [1.609, 3.539, 22.946], [5.272, 5.68, 15.541], [3.551, 6.03, 19.766], [0.63, 7.072, 16.091], [6.858, 10.082, 23.322], [3.196, 0.64, 19.762], [6.75, 0.545, 19.605], [8.61, 4.792, 21.362], [7.193, 3.61, 18.938], [1.61, 10.042, 21.365], [5.109, 4.793, 21.363], [5.109, 2.068, 21.559], [-0.077, 1.055, 19.656], [5.109, 3.539, 22.946], [6.858, 6.204, 21.846], [5.219, 5.768, 17.686], [1.905, 5.961, 17.972], [-0.001, 6.128, 19.727], [1.609, 2.067, 21.557], [8.634, 1.44, 16.903], [3.359, 2.392, 23.372], [3.358, 0.952, 21.848], [1.982, 5.329, 16.015], [6.859, 7.641, 23.373], [1.608, 4.793, 21.363], [1.609, 8.789, 22.947], [2.25, 8.589, 18.215], [1.349, 0.957, 17.467], [-0.142, 6.203, 21.845], [5.11, 8.789, 22.948], [-0.143, 0.953, 21.846], [1.608, 7.319, 21.555], [3.359, 10.083, 23.323], [8.984, 3.978, 17.223], [6.839, 4.322, 15.49], [1.4, -0.229, 19.153], [5.286, 3.069, 17.646], [6.858, 0.953, 21.848], [3.358, 6.204, 21.845], [4.983, -0.047, 19.104], [8.927, 5.994, 15.24], [6.308, 3.516, 13.023], [-0.159, 3.651, 19.391], [7.426, 9.844, 15.352], [0.761, 2.138, 14.602], [-0.269, 9.089, 18.726], [8.622, 3.443, 11.688], [4.748, 9.9, 14.722], [3.331, 3.473, 19.09], [4.851, 5.459, 13.603], [2.208, 9.237, 15.546], [5.205, 7.941, 13.203], [7.886, 8.694, 19.42], [1.786, 5.178, 12.15], [3.511, 6.894, 16.055], [1.277, 9.929, 12.633]]}, "run_times": ["melt and quench of 2 cells with the learned potential PET-MAD, 64 runs (160 atoms): 3,698 to 8,943 s each on 4 vCPUs (AMD EPYC, Intel Xeon).", "r²SCAN relaxation, 128 runs (160 atoms): 133 to 767 s each on 16 vCPUs (AMD EPYC, Intel Xeon).", "HSE06 single point, 4 runs (160 atoms): 456 to 1,087 s each on 16 vCPUs (AMD EPYC, Intel Xeon)."]}